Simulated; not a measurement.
{"formula": "Ca4MgSi2N6", "space_group": "Fddd", "property": "point defect", "of": {"defect": "V on Mg's site"}, "method": {"name": "HSE06 supercell at one k-point, with the atoms held where r²SCAN left them after a search in PBEsol, and corrected for its size", "program": "VASP 6.6.1, with our DFT code for the band gap and the permittivities, and pydefect 0.10.1 for the correction", "known_error": "Twelve levels of V to Ni in five semiconductors, none an oxide or halide, lay 0.2 eV too near the valence band on average and up to 0.75."}, "notes": ["Charges from +3 to −3 were calculated, in a supercell of 78 atoms whose images lie 9.6 Å apart. There, at one mean-value k-point, away from Γ, VASP relaxed 37 defect structures with PBEsol, and then, with r²SCAN, the best at each charge that the defect held. A relaxation stops, often at its first step in the second functional, once it is predicted to gain under 4 meV more in the first or 8 meV in the second, and that gain is counted. One that runs out of steps may have up to 50 meV left. The size correction (after Kumagai and Oba) uses a static permittivity of 13 to 35 by axis.", "Where V has a partly filled d or f shell, its levels are less sure, since its structures and spins come from semilocal functionals, and a hybrid too can misplace such a shell.", "Only the nearest neighbours are listed, so longer bonds may be left out.", "The remaining notes are on the crystal's structure and ground state.", "The gap in r²SCAN is typically 20 to 30% too narrow, by our tests."], "caution": "Some of these results are doubtful; see the notes after them.", "values": {"host_band_gap_eV": 3.65, "stable_charges": [2, 1, 0, -1], "transition_levels": [{"charges": "+2/+1", "above_valence_band_eV": 0.73, "below_conduction_band_eV": 2.92}, {"charges": "+1/0", "above_valence_band_eV": 1.76, "below_conduction_band_eV": 1.88}, {"charges": "0/-1", "above_valence_band_eV": 2.99, "below_conduction_band_eV": 0.65}]}, "structure": {"origin_choice": 2, "cell": {"a": 7.559, "b": 9.624, "c": 19.273}, "sites": [["Ca", "16g", 0.125, 0.125, 0.2876], ["Ca", "16g", 0.125, 0.125, 0.4729], ["Mg", "8a", 0.125, 0.125, 0.125], ["Si", "16e", 0.4682, 0.125, 0.125], ["N", "16f", 0.125, 0.4852, 0.125], ["N", "32h", 0.0884, 0.371, 0.4481]], "relaxed_in": "r²SCAN", "starting_structure": "a guess, made by putting other elements into another crystal's structure, and relaxing or resizing it with learned potentials"}, "ground_state": {"method": "r²SCAN", "program": "our DFT code", "energy_above_hull_meV_per_atom": 0, "magnetic_order": "none"}, "notes_on_the_results": {"notes": ["VASP then ran HSE06 on six of the defect's structures and on the perfect cell, with the atoms held. Those are the states that were stable in r²SCAN or might become so, with any other spin that lay lowest in PBEsol but that neither of the two could hold, and the hybrid hasn't tested any other charge. The valence-band top is the perfect cell's highest level, moved by r²SCAN's step from its k-point to the true top, and the gap of 3.6 eV is HSE06's by our DFT code.", "As the Fermi level rises through the gap, the defect's charge goes from +2 to +1, then 0, then −1. (+2/+1) lies 0.73 eV above the valence-band top and 2.92 eV below the conduction-band bottom. (+1/0) lies 1.76 eV above the valence-band top and 1.88 eV below the conduction-band bottom. (0/−1) lies 2.99 eV above the valence-band top and 0.65 eV below the conduction-band bottom.", "Counting from the valence-band top, the study from r²SCAN's energies, in the same gap, has (+2/+1) at 1.10 eV; (+1/0) at 1.91 eV; (0/−1) at 2.89 eV.", "At a charge of +2, with one unpaired electron and 81% of the atoms' spin on one V, it has 4 N at 1.96 Å and 2 Si at 2.57 Å, where Mg had 4 N at 2.14 Å and 2 Si at 2.59 Å. At a charge of +1, with two unpaired electrons and 90% of the atoms' spin on one V, it has 4 N at 2.05 Å and 2 Si at 2.59 Å, where Mg had 4 N at 2.14 Å and 2 Si at 2.59 Å. At a charge of 0, with three unpaired electrons and 94% of the atoms' spin on one V, it has 4 N at 2.08 to 2.22 Å and 2 Si at 2.61 Å, where Mg had 4 N at 2.14 Å and 2 Si at 2.59 Å. At a charge of −1, with four unpaired electrons and 93% of the atoms' spin on one V, it has 4 N at 2.23 Å and 2 Si at 2.61 Å, where Mg had 4 N at 2.14 Å and 2 Si at 2.59 Å.", "HSE06 often makes so wide a gap too narrow, by a few tenths of an eV or, in the widest, by over 2 eV, so levels may lie further from one edge or both than is given, and one just inside the true gap may be missed."]}, "run_times": {"this_property": ["Our DFT code, r²SCAN single point (26 atoms, 32 k-points): 11 s on 4 vCPUs (AMD EPYC).", "Our DFT code, HSE06 single point with band energies (26 atoms, 3×3×3 k-mesh, bands at 4 k-points): 97 s on 16 vCPUs (AMD EPYC).", "Our DFT code, r²SCAN single point with band energies (26 atoms, 63 k-points, bands at 4 k-points): 18 s on 4 vCPUs (AMD EPYC).", "Our DFT code, r²SCAN DFPT Γ-point phonons, permittivity and Born charges with their ground state (26 atoms, 32 k-points, further k-points of its own for the field's response): 43 s on 16 vCPUs (AMD EPYC).", "pydefect, finite-size charge corrections, 46 runs: 2 to 4 s each on 4 vCPUs (AMD EPYC), summing to 2.3 min.", "Its runs, timed or not, include those on the perfect crystal, and the semilocal search for the defect's structures."]}}